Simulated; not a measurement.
{"material": "amorphous Sn₆Se₉₄", "family": "infrared chalcogenide glasses", "design": {"base": "Se", "second": "Sn", "second_percent": 6, "third": null, "third_percent": 0, "fourth": null, "fourth_percent": 0}, "nominal_atomic_percent": {"Se": 94.0, "Sn": 6.0}, "method": "One cell of this glass, which learned potentials quenched from the melt and DFT then relaxed. One cell's values scatter about the glass's. The melts were cooled under a load, which was chosen to bring six trial glasses near their measured densities. So fast a quench leaves more disorder than a real glass has, and the composition may really crystallise or unmix. VASP then calculated the cells in r²SCAN+rVV10 at one k-point, without spin. A learned potential proposes how the ions follow a strain or a field, and directions in which it slides are pinned. That can leave one cell's modulus a fifth too high. The moduli are Voigt's averages, an upper bound. Neighbours are counted within 0.4 Å of the sum of their covalent radii but not across four-membered rings, and their means are over the atoms. The mean bond length averages each kind of bond's median. The formation energy is from the elements' crystals and molecules, with no correction. The electrons' responses are plain r²SCAN's. The spectrum is of independent electrons on a finer mesh, with the empty bands raised by HSE06's shift. Tauc's line is fitted where α is 100,000 to 400,000 per cm. The index is at 1550 nm, from that spectrum alone. The index leaves out the defects' absorption, below the Tauc gap or under 0.25 eV in r²SCAN. A nearly gapless cell's index can be a fifth from the others'.", "check_against_measurements": {"summary": "Against measurements on chalcogenide films and glasses, this method's mean error, and its root-mean-square error in a change, were: density 3% low and 4% (32 cases, and 1 with no value); Young's modulus 14% low and 20% (32 cases); index 7% high and 11% (18 cases); dielectric constant κ 4% high and 24% (8 cases, and 2 with no value); Tauc gap 22% low and 29% (27 cases). Over amorphous materials of all sorts, they were 1% high and 2% for 50 bond lengths, and 1% high and 13% for 53 coordination numbers. Between like materials the Tauc gap did no better than predicting no change. There were too few cases to judge dielectric constant κ. No formation energy or thermal conductivity was compared.", "properties": {"density": {"bar": "met", "least_change_taken_as_resolved": "10%"}, "Young's modulus": {"bar": "missed, with an error in a change of 20%, against a bar of 13% and 44% for predicting no change", "least_change_taken_as_resolved": "22%"}, "refractive index": {"bar": "missed, with an error in a change of 11%, against a bar of 3.5% and 22% for predicting no change", "least_change_taken_as_resolved": "13%"}, "mean bond length": {"bar": "missed, with an error in a change of 2.7% among films, against a bar of 2% and 22% for predicting no change", "least_change_taken_as_resolved": "4%"}, "mean coordination number": {"bar": "missed, with an error in a change of 13% (15% among films), against a bar of 10% and 69% for predicting no change", "least_change_taken_as_resolved": "17%"}}, "failed": {"Tauc gap, between like materials": "an error in a change of 29%, against a bar of 9% and 24% for predicting no change"}}, "atoms_in_the_cell": {"Se": 94, "Sn": 6}, "density_g_per_cm3": 4.465, "youngs_modulus_gpa": 15.248, "mean_coordination": 2.16, "mean_bond_length_angstrom": 2.412, "formation_energy_ev_per_atom": 0.038, "bulk_modulus_gpa": 11.928, "shear_modulus_gpa": 5.924, "failures": [], "structure_from_the_learned_potential": {"cubic_cell_side_angstrom": 14.6, "positions_angstrom": {"Se": [[12.48, 12.401, 3.045], [5.156, 2.508, 2.933], [3.154, 8.01, 11.013], [1.652, 12.496, 13.899], [0.665, 3.664, 7.772], [3.933, 7.684, 7.262], [7.161, 0.281, 3.116], [10.325, 7.148, 11.787], [9.021, 5.718, 6.279], [10.801, 7.058, 7.012], [2.818, 4.121, 10.712], [4.775, 11.554, 2.722], [12.962, 10.564, 9.524], [11.806, 6.915, 4.854], [10.759, 9.567, 14.369], [1.157, 11.005, 1.108], [13.549, 6.343, 13.591], [0.482, 13.758, 10.121], [3.268, 11.051, 4.55], [7.109, 13.288, 13.473], [1.973, 9.938, 11.888], [9.92, 0.983, 1.191], [1.049, 3.573, 0.326], [5.897, 2.391, 0.689], [14.242, 11.034, 3.786], [8.237, 13.519, 9.916], [6.063, 8.722, 7.716], [12.446, 8.957, 1.236], [7.687, 11.258, 0.052], [14.594, 9.151, 0.22], [13.253, 2.116, 10.427], [13.541, 14.206, 2.058], [5.378, 11.817, 9.668], [10.157, 8.05, 3.654], [8.5, 10.468, 11.384], [3.96, 7.153, 12.982], [6.406, 7.504, 12.994], [8.021, 11.398, 4.341], [6.295, 1.669, 8.716], [2.193, 10.696, 7.753], [8.085, 7.095, 4.622], [2.494, 0.096, 9.402], [10.667, 4.119, 0.05], [9.367, 9.691, 9.346], [6.72, 4.084, 3.692], [7.816, 3.639, 12.254], [13.353, 2.378, 8.093], [4.711, 4.16, 14.293], [3.771, 14.588, 11.329], [6.641, 6.775, 0.583], [7.787, 14.546, 7.922], [8.891, 13.212, 3.048], [6.172, 10.163, 11.079], [1.602, 1.723, 13.642], [0.549, 6.295, 2.819], [12.257, 10.486, 11.79], [2.804, 5.897, 2.306], [4.802, 9.682, 1.418], [10.141, 2.402, 5.364], [4.17, 2.04, 5.902], [0.443, 4.806, 4.7], [11.844, 2.168, 0.657], [1.047, 5.361, 13.336], [13.089, 3.534, 4.542], [12.59, 12.645, 12.606], [14.508, 5.901, 7.7], [11.716, 13.819, 6.98], [5.062, 13.62, 14.509], [11.486, 3.513, 11.043], [1.775, 2.062, 3.105], [10.557, 13.864, 12.619], [11.303, 0.369, 4.979], [3.832, 11.86, 13.351], [7.016, 8.706, 1.875], [6.039, 5.693, 9.574], [14.577, 6.653, 9.908], [9.973, 10.737, 5.458], [6.46, 1.766, 11.982], [4.084, 7.303, 3.648], [4.545, 6.104, 5.669], [4.594, 14.312, 6.026], [9.951, 12.294, 7.265], [9.814, 11.572, 0.93], [9.94, 4.796, 2.117], [4.373, 4.112, 8.986], [0.58, 9.287, 6.708], [5.949, 10.981, 7.43], [6.307, 2.696, 6.618], [2.624, 0.001, 2.353], [0.509, 14.271, 5.963], [13.453, 10.648, 6.056], [10.233, 0.179, 10.52], [7.963, 4.43, 10.06], [9.135, 7.372, 9.795]], "Sn": [[8.812, 2.501, 3.064], [12.52, 5.861, 11.26], [2.571, 13.522, 4.68], [3.867, 2.47, 12.423], [14.105, 1.158, 4.083], [0.827, 11.193, 9.882]]}}, "structure_relaxed_by_dft": {"cubic_cell_side_angstrom": 14.464, "positions_angstrom": {"Se": [[12.206, 12.213, 3.286], [5.079, 2.308, 2.73], [3.397, 8.552, 10.513], [1.582, 12.342, 14.084], [0.753, 3.615, 7.739], [3.914, 7.755, 7.195], [6.875, 0.225, 2.976], [10.12, 7.033, 11.723], [8.92, 5.596, 6.209], [10.7, 6.974, 6.919], [2.856, 4.327, 10.648], [4.606, 11.547, 2.582], [12.706, 10.685, 9.385], [11.631, 6.805, 4.727], [10.649, 9.324, 14.2], [1.256, 10.67, 1.263], [13.337, 6.009, 13.484], [0.516, 13.683, 10.868], [3.176, 10.807, 4.436], [7.081, 13.219, 13.359], [1.558, 9.502, 11.743], [9.891, 0.84, 1.199], [1.203, 3.447, 0.242], [6.047, 2.375, 0.512], [13.39, 10.291, 3.936], [8.47, 13.694, 10.044], [6.09, 8.797, 7.522], [12.33, 8.702, 1.229], [7.613, 11.134, 0.06], [14.46, 8.963, 0.209], [13.209, 2.204, 10.41], [13.444, 13.815, 2.089], [5.51, 12.013, 9.393], [9.97, 7.934, 3.595], [8.572, 10.624, 11.178], [4.356, 7.002, 11.946], [6.551, 7.625, 12.727], [7.78, 11.219, 4.207], [6.541, 1.919, 8.786], [2.188, 11.226, 7.932], [7.934, 6.964, 4.6], [2.03, 0.286, 9.421], [10.319, 4.02, 0.006], [9.363, 9.677, 9.186], [6.381, 3.923, 3.78], [7.819, 3.953, 11.855], [13.407, 2.166, 8.076], [4.794, 4.171, 14.096], [4.05, 0.405, 10.548], [6.471, 6.866, 0.487], [8.536, 0.814, 8.309], [8.744, 13.023, 3.029], [6.207, 10.369, 10.87], [1.741, 1.606, 13.375], [0.491, 6.031, 2.672], [12.06, 10.135, 11.661], [2.791, 5.753, 2.234], [4.696, 9.635, 1.319], [9.869, 2.284, 5.332], [4.175, 1.889, 6.182], [0.392, 4.612, 4.601], [11.698, 2.22, 0.61], [1.106, 5.325, 13.256], [12.936, 3.271, 4.483], [12.665, 12.1, 12.803], [14.255, 5.754, 7.58], [11.275, 13.601, 7.125], [4.94, 13.442, 14.167], [11.304, 3.528, 10.698], [1.886, 2.003, 3.201], [10.738, 13.439, 12.956], [11.057, 0.227, 5.072], [3.538, 11.769, 12.974], [6.892, 8.733, 1.841], [5.952, 5.736, 8.982], [14.306, 6.726, 9.715], [9.623, 10.591, 5.542], [6.7, 1.905, 11.924], [3.925, 7.288, 3.556], [4.411, 6.135, 5.607], [4.549, 14.007, 6.352], [9.347, 12.196, 7.258], [9.755, 11.321, 0.969], [9.493, 4.661, 2.071], [4.254, 4.095, 8.777], [1.018, 9.454, 6.872], [6.044, 11.041, 7.182], [6.329, 2.731, 6.338], [2.758, 14.368, 2.499], [0.402, 13.924, 5.924], [13.341, 10.183, 6.305], [10.53, 0.118, 10.932], [7.866, 4.486, 9.557], [8.974, 7.359, 9.699]], "Sn": [[8.604, 2.321, 2.979], [12.348, 5.821, 11.121], [2.604, 13.267, 4.823], [3.941, 2.505, 12.201], [14.11, 1.001, 3.983], [0.661, 11.247, 10.01]]}}, "run_times": ["melt and quench on a learned NEP in LAMMPS, and an anneal on PET-MAD-S 1.6, 6 runs (100 atoms): 652 to 1,122 s each on 4 vCPUs (AMD EPYC, Intel Xeon).", "r²SCAN+rVV10 relaxation in VASP, 6 runs (100 atoms): 665 to 2,803 s each on 16 vCPUs (AMD EPYC).", "r²SCAN response to a field in VASP, 4 runs (100 atoms): 1,086 to 2,919 s each on 16 vCPUs (AMD EPYC, Intel Xeon).", "r²SCAN+rVV10 force constants in VASP, 4 runs (100 atoms): 494 to 784 s each on 16 vCPUs (AMD EPYC, Intel Xeon).", "r²SCAN+rVV10 elastic constants in VASP, 6 runs (100 atoms): 720 to 1,151 s each on 16 vCPUs (AMD EPYC, Intel Xeon).", "HSE06 levels in VASP, 4 runs (100 atoms): 161 to 233 s each on 16 vCPUs (Intel Xeon).", "r²SCAN optical spectrum in VASP, 4 runs (100 atoms): 527 to 688 s each on 16 vCPUs (AMD EPYC, Intel Xeon)."]}